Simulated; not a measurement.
{"formula": "MnGeO3", "space_group": "Pbca", "property": "relaxed structure and ground state", "method": {"name": "vdW-DF2", "program": "VASP 6.6.1", "in_general": "The crystal is relaxed with density functional theory in VASP, a plane-wave PAW code, using vdW-DF2, a nonlocal van der Waals functional, with spin. DFT starts from a learned potential's guess (PET-MAD or PET-OMat) where that lies near the starting structure, and from the starting structure too where the guess goes far. A few collinear magnetic orders are tried wherever a moment survives, and the relaxation keeps the starting symmetry unless such an order lowers it. All this is at 0 K, for perfectly ordered crystals, without zero-point energy, spin–orbit coupling or a Hubbard U. VASP gives the energies, forces and stresses, and our own optimiser moves the atoms and the cell, with the stress corrected for the finite cutoff.", "caveats": ["This functional's exchange is a GGA's, which makes a magnetic insulator's gap far too narrow, or closes it. In our test rev-vdW-DF2 gave NiCl₂ 1.0 eV, where HSE06 gave 4.2."]}, "notes": ["This functional's exchange is a GGA's, which makes a magnetic insulator's gap far too narrow, or closes it. In our test rev-vdW-DF2 gave NiCl₂ 1.0 eV, where HSE06 gave 4.2."], "values": {"volume_Å3_per_atom": 13.23, "density_g_per_cm3": 4.41, "formation_energy_eV_per_atom": -1.718, "band_gap_eV": 0.15, "least_direct_gap_eV": 0.16, "magnetic_order": "antiferromagnetic", "net_spin_moment_μB_per_formula_unit": 0.0, "largest_atomic_spin_moment_μB": 4.07}, "structure": {"cell": {"a": 5.622, "b": 19.805, "c": 9.506}, "sites": [["Mn", "8c", 0.1357, 0.1235, 0.1497], ["Mn", "8c", 0.1458, 0.1218, 0.5109], ["Ge", "8c", 0.0461, 0.7289, 0.6577], ["Ge", "8c", 0.1993, 0.0278, 0.8362], ["O", "8c", 0.0336, 0.6802, 0.1612], ["O", "8c", 0.0527, 0.6876, 0.4908], ["O", "8c", 0.1177, 0.5549, 0.6819], ["O", "8c", 0.1772, 0.5703, 0.9843], ["O", "8c", 0.1651, 0.1933, 0.7169], ["O", "8c", 0.1964, 0.5637, 0.3381]], "relaxed_in": "vdW-DF2", "starting_structure": "a calculated one from the Materials Project", "before_relaxation": {"space_group": "Pbca", "cell": {"a": 5.474, "b": 19.251, "c": 9.21}, "sites": [["Mn", "8c", 0.1404, 0.1235, 0.1537], ["Mn", "8c", 0.1486, 0.1225, 0.5171], ["Ge", "8c", 0.0368, 0.7293, 0.6567], ["Ge", "8c", 0.1989, 0.0273, 0.8374], ["O", "8c", 0.0247, 0.6803, 0.16], ["O", "8c", 0.0458, 0.6894, 0.4887], ["O", "8c", 0.1146, 0.555, 0.6852], ["O", "8c", 0.1773, 0.5692, 0.9854], ["O", "8c", 0.1793, 0.1936, 0.7212], ["O", "8c", 0.1948, 0.5635, 0.3398]]}}, "notes_on_the_results": {"notes": ["Relaxed MnGeO₃: space group Pbca, 80 atoms in the primitive cell, 13.23 Å³ per atom, 4.41 g/cm³", "Neighbours: Mn1 has 6 O at 2.13 to 2.35 Å [MnO₆ octahedron, uneven bonds, angles 80 to 101°]. Mn2 has 6 O at 2.08 to 2.48 Å [MnO₆ octahedron, uneven bonds, angles 71 to 108°]. Ge1 and Ge2 have 4 O at 1.78 to 1.87 Å [GeO₄ tetrahedron, angles 94 to 118°]. O1 and O6 have 1 Ge at 1.80 to 1.81 Å and 3 Mn at 2.17 to 2.35 Å. O2 and O4 have 1 Ge at 1.78 to 1.79 Å and 2 Mn at 2.08 to 2.17 Å. O3 and O5 have 2 Ge at 1.82 to 1.87 Å (121 to 128° apart) and 1 Mn at 2.42 to 2.48 Å. The shortest Mn–Ge distance is 3.07 Å, Mn–Mn 3.15 Å and Ge–Ge 3.25 Å.", "Formation energy: −1.718 eV per atom, from antiferromagnetic γ-Mn (space group I4/mmm, not its usual form), Ge (space group Fd-3m) and O₂ molecules.", "Magnetism: antiferromagnetic, with no net moment. Spins are opposed in all of the Mn1–Mn2 pairs at 3.15 Å and in all at 3.25 Å. The moments within atomic spheres, whose radii are about 0.4 of each atom's shortest bond and so grow with it, are Mn1 ±4.07, Mn2 ±4.01 μB. A doubled cell would be over our limit of 80 atoms, so spins that are one cell apart were parallel in every start.", "This is the lowest state found from eight collinear starts. On the structure relaxed from parallel spins, rougher runs with fewer k-points give the states these energies in meV per Mn, by the share of pairs that are opposed: this order (all of Mn1–Mn2 at 3.20 Å, none of Mn1–Mn1 at 3.39 Å, all of Mn2–Mn2 at 5.10 Å and none of Mn1–Mn2 at 5.20 Å), −35; all of Mn1–Mn2 at 3.20 Å, all of Mn1–Mn1 at 3.39 Å, all of Mn2–Mn2 at 5.10 Å and all of Mn1–Mn2 at 5.20 Å, −35; all of Mn1–Mn2 at 3.20 Å, all of Mn1–Mn1 at 3.39 Å, all of Mn2–Mn2 at 5.10 Å and none of Mn1–Mn2 at 5.20 Å, −35; parallel, 0. With each relaxed and with the full k-points, this state lies 38 meV per Mn below parallel spins. The list leaves out further states, from −33 up.", "Band gap (vdW-DF2): 0.15 eV, indirect, from the zone-boundary point k = (0, 0, 0.5) to Γ. The least direct gap is 0.16 eV, at Γ. Here k is in the reciprocal axes of the conventional cell."]}, "run_times": {"this_calculation": ["The learned potential PET-OMat, first guess at the structure, which DFT may not use (80 atoms): 13 s on 4 vCPUs (AMD EPYC).", "VASP, vdW-DF2 single point, 12 runs (80 atoms, spin-polarised): from 22 min (12 k-points, light settings) to 2.2 h (48 k-points) on 32 vCPUs (AMD EPYC), summing to 9.4 h.", "The learned potential PET-OMat, finite-difference Hessian to precondition DFT's relaxation, 4 runs (80 atoms): 20 to 24 s each on 4 vCPUs (AMD EPYC), summing to 86 s.", "VASP, vdW-DF2 relaxation, 4 runs (80 atoms, spin-polarised): from 1.8 h (12 k-points, 4 steps) to 3.7 h (24 k-points, 4 steps) on 32 vCPUs (AMD EPYC), summing to 11 h.", "VASP, vdW-DF2 single point with band energies (80 atoms, 24 k-points, bands at 53 k-points, spin-polarised): 6.3 h on 32 vCPUs (AMD EPYC).", "Together these used 860 vCPU-hours."]}}